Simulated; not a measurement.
{"formula": "FeNi3", "space_group": "Pm-3m", "property": "relaxed structure and ground state", "method": {"name": "AM05", "program": "VASP 6.6.1", "in_general": "The crystal is relaxed with density functional theory in VASP, a plane-wave PAW code, using AM05, a GGA functional, with spin. DFT starts from a learned potential's guess (PET-MAD or PET-OMat) where that lies near the starting structure, and from the starting structure too where the guess goes far. A few collinear magnetic orders are tried wherever a moment survives, and the relaxation keeps the starting symmetry unless such an order lowers it. All this is at 0 K, for perfectly ordered crystals, without zero-point energy, spin–orbit coupling, a Hubbard U or long-range dispersion forces. VASP gives the energies, forces and stresses, and our own optimiser moves the atoms and the cell, with the stress corrected for the finite cutoff."}, "values": {"volume_Å3_per_atom": 10.59, "density_g_per_cm3": 9.09, "formation_energy_eV_per_atom": -0.071, "band_gap_eV": 0.0, "magnetic_order": "ferromagnetic", "net_spin_moment_μB_per_formula_unit": 4.71, "largest_atomic_spin_moment_μB": 2.83}, "structure": {"cell": {"a": 3.486}, "sites": [["Fe", "1a", 0, 0, 0], ["Ni", "3c", 0, 0.5, 0.5]], "relaxed_in": "AM05", "starting_structure": "a measured one from the Crystallography Open Database", "before_relaxation": {"space_group": "Pm-3m", "cell": {"a": 3.545}, "sites": [["Fe", "1a", 0, 0, 0], ["Ni", "3c", 0, 0.5, 0.5]]}}, "measured": ["Measured at an unlisted temperature: a = 3.545 Å (Ahmed and Bevan, Mineralogical Magazine, 1981; COD 9013941). The relaxed volume is 4.9% smaller."], "notes_on_the_results": {"notes": ["Relaxed FeNi₃: space group Pm-3m, 4 atoms in the primitive cell, 10.59 Å³ per atom, 9.09 g/cm³", "Neighbours: Fe has 12 Ni at 2.46 Å [cuboctahedron]. Ni has 4 Fe at 2.46 Å and 8 Ni at 2.46 Å [cuboctahedron]. The shortest Fe–Fe distance is 3.49 Å.", "Formation energy: −0.071 eV per atom, from hcp Fe (space group P6_3/mmc, antiferromagnetic in AM05, unlike the real metal; AM05 puts this form 46 meV per atom lower than bcc Fe) and ferromagnetic fcc Ni (space group Fm-3m).", "Magnetism: ferromagnetic, with a net moment of 4.71 μB per formula unit (μ₀M = 1.297 T). The moments within atomic spheres, whose radii are about 0.4 of each atom's shortest bond and so grow with it, are Fe 2.83, Ni 0.66 μB.", "This is the lowest state found from seven collinear starts. On the structure relaxed from parallel spins, rougher runs with fewer k-points give the states these energies in meV per Fe or Ni atom, by the share of Fe–Fe pairs that are opposed: parallel, 0; 1/6 at 3.49 Å, +33; 1/3 at 3.49 Å, +56; 2/3 at 3.49 Å, +60; all at 3.49 Å, +92. With the full k-points, and relaxed only where that promised a gain, the best other state of short period lies 56 meV per Fe or Ni atom higher. An order that turns over less often, as with two layers up and two down, or unevenly, as with one spin in four, lies closer to parallel spins, at +33 meV per Fe or Ni atom in the rougher runs, but isn't counted as the best other state. The list leaves out the state without moments, which lies at +234.", "Band gap (AM05): none, so it is a metal. The density of states at the Fermi level, averaged over about 0.1 eV, is 0.76 per eV per atom. Its spin polarisation is 59%, in favour of the minority spin."]}, "run_times": {"this_calculation": ["VASP, AM05 single point, 11 runs: from 14 s (4 atoms, 9×9×9 k-mesh, light settings) to 3.6 min (8 atoms, 512 k-points, spin-polarised) on 16 vCPUs, summing to 12 min.", "VASP, AM05 single point (16 atoms, 256 k-points, spin-polarised, light settings): 4.2 min on 32 vCPUs (Intel Xeon).", "The learned potential PET-OMat, finite-difference Hessian to precondition DFT's relaxation, 2 runs (4 atoms): 4 to 5 s each on 4 vCPUs (AMD EPYC).", "VASP, AM05 relaxation, 2 runs (4 atoms, spin-polarised, 3 steps): 67 s (500 k-points) and 3.8 min (2,916 k-points) on 16 vCPUs (AMD EPYC).", "VASP, AM05 single point with band energies (4 atoms, 2,916 k-points, bands at 118 k-points, spin-polarised): 88 s on 16 vCPUs (AMD EPYC).", "Together these used 7.2 vCPU-hours."]}}